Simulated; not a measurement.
{"formula": "CaSc3Pt4", "space_group": "P4/mmm", "property": "electric field gradients and quadrupole couplings", "method": {"name": "r²SCAN", "program": "dft", "known_error": "These runs use's own PAW data, which differ from the ground state's."}, "notes": ["The gradients are for atoms at rest. Vzz is the tensor's principal value of largest size. A coupling is the size of eQVzz/h, for the isotope's tabulated quadrupole moment Q (Stone, IAEA, INDC(NDS)-0833, 2021). A site's number counts its element's sites in the structure's order.", "Spin–orbit coupling is left out, which can move the gradients at and beside Pt. In our tests it moved some heavy elements' by next to nothing, and Bi's in Bi₂Se₃ by over half."], "caution": "Some of these results are doubtful; see the notes after them.", "structure": {"cell": {"a": 3.304, "c": 13.601}, "sites": [["Ca", "1a", 0, 0, 0], ["Sc", "1b", 0, 0, 0.5], ["Sc", "2g", 0, 0, 0.2584], ["Pt", "2h", 0.5, 0.5, 0.1526], ["Pt", "2h", 0.5, 0.5, 0.3839]], "relaxed_in": "r²SCAN", "starting_structure": "a guess, made by putting other elements into another crystal's structure, and relaxing or resizing it with learned potentials"}, "values": {"sites": {"Ca": {"Vzz_1e21_V_per_m2": -2.29, "asymmetry": 0.0, "isotope": "43Ca", "quadrupole_coupling_size_MHz": 2.26, "highest_NQR_line_MHz": 0.485}, "Sc1": {"Vzz_1e21_V_per_m2": 0.61, "asymmetry": 0.0, "isotope": "45Sc", "quadrupole_coupling_size_MHz": 3.22, "highest_NQR_line_MHz": 0.691}, "Sc2": {"Vzz_1e21_V_per_m2": 0.6, "asymmetry": 0.0, "isotope": "45Sc", "quadrupole_coupling_size_MHz": 3.17, "highest_NQR_line_MHz": 0.68}, "Pt1": {"Vzz_1e21_V_per_m2": -5.57, "asymmetry": 0.0, "Vzz_axis": "along c"}, "Pt2": {"Vzz_1e21_V_per_m2": -5.07, "asymmetry": 0.0, "Vzz_axis": "along c (towards a neighbouring Pt)"}}}, "ground_state": {"method": "r²SCAN", "program": "dft", "energy_above_hull_meV_per_atom": 0, "magnetic_order": "none"}, "notes_on_the_results": {"notes": ["At Pt1, a coarser mesh of k-points changes the gradient by 9%.", "By Löwdin's projections in the DFT code, Pt1's d orbitals hold 9.10 electrons, and dxy + dx²−y² − (dxz + dyz)/2 − dz² is −0.04, with z along the axis of Vzz; Pt2's d orbitals hold 9.06 electrons, and dxy + dx²−y² − (dxz + dyz)/2 − dz² is +0.02, with z along the axis of Vzz. These counts move charge from anions to cations, so they compare only between sites with like neighbours, and to about 0.03 electron. A positive imbalance makes Vzz more positive, but uneven p orbitals, which aren't counted, often outweigh it.", "The gradient at Pt1 and Pt2 is what is left of large parts that cancel.", "At Ca, Sc1 and Sc2, a coarser mesh of k-points may change the gradient by up to a quarter, or by 0.04 × 10²¹ V/m² where it is small.", "We haven't compared a gradient at Pt1 and Pt2 with measurement, so the known error doesn't cover it."]}, "run_times": {"this_property": ["r²SCAN single point with electric field gradients (8 atoms, 2,592 k-points): 3.1 min on 4 vCPUs (Intel Xeon).", "r²SCAN single point with electric field gradients on a coarser k-mesh as a check (8 atoms, 1,200 k-points): 67 s on 4 vCPUs (Intel Xeon).", "r²SCAN single point (8 atoms, 576 k-points): 21 s on 4 vCPUs (AMD EPYC).", "Together these used 18 vCPU-minutes."]}}